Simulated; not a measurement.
{"formula": "C20H14F4I2N4O2", "space_group": "P-1", "property": "orbital make-up of the electronic states", "method": {"name": "r²SCAN+rVV10, with Löwdin's projections of the states", "program": "our DFT code", "known_error": "In our tests on 61 crystals, our DFT code and VASP agreed within 0.05 eV on a centre and 1 point on a share nine times in ten, but another choice of orbitals often changes a share by 10 to 60% of itself, and typically moves a centre by 0.1 eV, or by 0.3 for an early metal's d and 0.7 for a metal's p."}, "notes": ["Our DFT code projects the states on free atoms' orbitals, made orthogonal by Löwdin's method, and our own script averages over energy, so counts and shares are approximate.", "A shell's centre is the mean energy of the middle 80% of its filled states, over all its element's atoms, and its marks are the means around their 10% and 90% points. Its count includes its share of the bonds, so a formally empty shell has one too.", "Energies are from the valence-band top, and states are counted down to −12 eV. A shell may have gaps between its marks, so its centre is a mean and needn't be a level. Weight in a distant band can pull a mark far out, and the centre too.", "The shares of the highest filled and the lowest empty state are means over any states that are degenerate with them. Those within 0.3 eV can differ, since a flatter band nearby can outweigh that state.", "The rest of the states lies in shells that aren't named, such as most elements' outer s, or in no orbital, as between the atoms.", "These states are calculated without spin–orbit coupling, which would split I 5p.", "The remaining notes are on the crystal's structure and ground state.", "In a crystal of molecules, the gap in r²SCAN+rVV10 was typically 35 to 45% narrower than by G₀W₀ in our tests."], "caution": "Some of these results are doubtful; see the notes after them.", "structure": {"cell": {"a": 4.989, "b": 9.965, "c": 10.913, "alpha": 78.78, "beta": 79.46, "gamma": 84.09}, "sites": [["C", "2i", 0.0563, 0.4988, 0.43], ["C", "2i", 0.0666, 0.5283, 0.7683], ["C", "2i", 0.0776, 0.3896, 0.8527], ["C", "2i", 0.0902, 0.1478, 0.0207], ["C", "2i", 0.0866, 0.9421, 0.3941], ["C", "2i", 0.1233, 0.1121, 0.5138], ["C", "2i", 0.1241, 0.6424, 0.0422], ["C", "2i", 0.2132, 0.0556, 0.4056], ["C", "2i", 0.2938, 0.2917, 0.8322], ["C", "2i", 0.2996, 0.1692, 0.9175], ["H", "2i", 0.0881, 0.0536, 0.09], ["H", "2i", 0.136, 0.4196, 0.2122], ["H", "2i", 0.2142, 0.5914, 0.7882], ["H", "2i", 0.2982, 0.5696, 0.0237], ["H", "2i", 0.3298, 0.5271, 0.5911], ["H", "2i", 0.4553, 0.3125, 0.7512], ["H", "2i", 0.4646, 0.0911, 0.9045], ["O", "2i", 0.2984, 0.5154, 0.385], ["N", "2i", 0.1187, 0.7599, 0.9592], ["N", "2i", 0.1312, 0.5238, 0.6344], ["I", "2i", 0.49, 0.8554, 0.7425], ["F", "2i", 0.1594, 0.8841, 0.2908], ["F", "2i", 0.2412, 0.2194, 0.5326]], "relaxed_in": "r²SCAN+rVV10", "starting_structure": "a measured one from the Crystallography Open Database"}, "values": {"filled_shells": {"C 2p": {"electrons_per_atom": 2.6, "centre_eV": -5.29, "lower_mark_eV": -10.0, "upper_mark_eV": -1.2}, "H 1s": {"electrons_per_atom": 0.7, "centre_eV": -5.98, "lower_mark_eV": -10.0, "upper_mark_eV": -2.9}, "O 2p": {"electrons_per_atom": 4.7, "centre_eV": -3.14, "lower_mark_eV": -6.6, "upper_mark_eV": -0.4}, "N 2p": {"electrons_per_atom": 3.6, "centre_eV": -4.52, "lower_mark_eV": -9.7, "upper_mark_eV": -0.9}, "I 5p": {"electrons_per_atom": 4.8, "centre_eV": -1.63, "lower_mark_eV": -4.6, "upper_mark_eV": -0.4}, "F 2p": {"electrons_per_atom": 5.2, "centre_eV": -6.28, "lower_mark_eV": -9.5, "upper_mark_eV": -3.5}}, "shares_within_0.3_eV_of_the_valence_band_top_percent": {"I 5p": 48, "C 2p": 37, "O 2p": 6, "F 2p": 5, "N 2p": 2, "the rest": 2}, "shares_within_0.3_eV_of_the_conduction_band_bottom_percent": {"C 2p": 60, "N 2p": 23, "O 2p": 8, "I 5p": 1, "H 1s": 1, "the rest": 7}, "shares_of_the_highest_filled_state_percent": {"I 5p": 47, "C 2p": 44, "F 2p": 5, "O 2p": 2, "N 2p": 1, "the rest": 1}, "shares_of_the_lowest_empty_state_percent": {"C 2p": 66, "N 2p": 26, "H 1s": 1, "O 2p": 1, "I 5p": 1, "the rest": 6}}, "ground_state": {"method": "r²SCAN+rVV10", "program": "our DFT code", "energy_above_hull_meV_per_atom": 325, "magnetic_order": "none"}, "notes_on_the_results": {"notes": ["What a shell has below the lowest energy that is counted, as in the 2s bands of N, O and F, is left out, so its count can be short. That limit may run through a band here, so the marks and centres of H 1s may depend on it."]}, "run_times": {"this_property": ["Our DFT code, r²SCAN+rVV10 single point with density of states (46 atoms, 45 k-points, 432-point k-mesh for the density of states): 97 s on 16 vCPUs (AMD EPYC)."]}}